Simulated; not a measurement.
{"formula": "RbTlI2", "space_group": "R-3m", "property": "spin–orbit splittings at the band edges", "method": {"name": "r²SCAN with spin–orbit coupling", "program": "dft", "known_error": "In our tests on 11 semiconductors with no atom heavier than tellurium, r²SCAN's split-off energies were typically 5% under the measured ones (in Carrier and Wei, arXiv:cond-mat/0403409), while its gaps are usually too narrow, and its spin splittings have had only one test against measurement (Sakano et al., arXiv:1205.3005)."}, "notes": ["The bands, and so the gap, were made self-consistent with spin–orbit coupling, with no atom moved.", "The crystal has an inversion, which with time reversal keeps every level twofold, so no band's spins are split.", "Coordinates of k are in the reciprocal axes of the conventional cell.", "The remaining notes are on the crystal's structure and ground state.", "Without spin–orbit coupling, the gap in r²SCAN+rVV10 of a halide of Tl or Pb is typically about 10% too narrow.", "With spin–orbit coupling a gap in r²SCAN+rVV10 is usually too narrow, so it needn't be nearer the real one than the gap without."], "values": {"r²SCAN_gap_without_the_coupling_eV": 3.48, "r²SCAN_gap_with_the_coupling_eV": 3.08, "valence_top_at": "zone-boundary point k = (0, 0, 1.5)", "conduction_bottom_at": "zone-boundary point k = (0, 0, 1.5)", "valence_spin_splitting_meV": 0, "valence_spin_splitting_coefficient_α_eV_Å": 0, "conduction_spin_splitting_meV": 0, "conduction_spin_splitting_coefficient_α_eV_Å": 0}, "structure": {"cell": {"a": 5.037, "c": 24.784}, "sites": [["Rb", "3a", 0, 0, 0], ["Tl", "3b", 0, 0, 0.5], ["I", "6c", 0, 0, 0.2462]], "relaxed_in": "r²SCAN+rVV10", "starting_structure": "a calculated one from the Alexandria database"}, "ground_state": {"method": "r²SCAN+rVV10", "program": "dft", "energy_above_hull_meV_per_atom": 18, "magnetic_order": "none"}, "notes_on_the_results": {"notes": ["Without the coupling, neither edge is a threefold level that lies clear of the other bands, so no split-off energy is given."]}, "run_times": {"this_property": ["r²SCAN single point, 2 runs (4 atoms): 4 s (50 k-points) and 8 s (242 k-points) on 4 vCPUs.", "r²SCAN single point with band energies, 2 runs (4 atoms, 50 k-points): 6 s (bands at 14 k-points) and 8 s (bands at 35 k-points) on 4 vCPUs (Intel Xeon).", "r²SCAN+SOC single point with band energies (4 atoms, 50 k-points, with a search for the band edges over many further k-points): 5 s on 16 vCPUs (Intel Xeon).", "Together these used 3.1 vCPU-minutes."]}}